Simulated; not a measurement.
{"formula": "Cs3LuV2O8", "space_group": "P2_1/m", "property": "electric field gradients and quadrupole couplings", "method": {"name": "r²SCAN", "program": "dft", "known_error": "In our tests on 74 crystals, 83 quadrupole couplings of various elements lay typically 10% from the measured ones, and within 25% four times in five, though small ones can be far off."}, "notes": ["The gradients are for atoms at rest. Vzz is the tensor's principal value of largest size. A coupling is the size of eQVzz/h, for the isotope's tabulated quadrupole moment Q (Stone, IAEA, INDC(NDS)-0833, 2021). A site's number counts its element's sites in the structure's order.", "Spin–orbit coupling is left out, which can move the gradients at and beside Lu. In our tests it moved some heavy elements' by next to nothing, and Bi's in Bi₂Se₃ by over half.", "The remaining notes are on the crystal's structure and ground state.", "In a chromate or an alkali metal's vanadate, the gap in r²SCAN can be too wide, as four were by 15 to 23% in our tests."], "caution": "Some of these results are doubtful; see the notes after them.", "values": {"sites": {"Cs1": {"Vzz_1e21_V_per_m2": -2.79, "asymmetry": 0.02, "isotope": "133Cs", "quadrupole_coupling_size_MHz": 0.231, "highest_NQR_line_MHz": 0.049}, "Cs2": {"Vzz_1e21_V_per_m2": 3.79, "asymmetry": 0.42, "isotope": "133Cs", "quadrupole_coupling_size_MHz": 0.314, "highest_NQR_line_MHz": 0.066}, "Cs3": {"Vzz_1e21_V_per_m2": 2.59, "asymmetry": 0.68, "isotope": "133Cs", "quadrupole_coupling_size_MHz": 0.215, "highest_NQR_line_MHz": 0.044}, "Lu": {"Vzz_1e21_V_per_m2": 4.89, "asymmetry": 0.02, "isotope": "175Lu", "quadrupole_coupling_size_MHz": 413, "highest_NQR_line_MHz": 88.5}, "V1": {"Vzz_1e21_V_per_m2": -0.34, "asymmetry": 0.95, "Vzz_axis": "at 37° to its shortest bond (to O)", "isotope": "51V", "quadrupole_coupling_size_MHz": 0.427, "highest_NQR_line_MHz": 0.083}, "V2": {"Vzz_1e21_V_per_m2": -0.46, "asymmetry": 0.33, "Vzz_axis": "at 40° to its shortest bond (to O)", "isotope": "51V", "quadrupole_coupling_size_MHz": 0.576, "highest_NQR_line_MHz": 0.122}, "O1": {"Vzz_1e21_V_per_m2": 0.55, "asymmetry": 0.18, "isotope": "17O", "quadrupole_coupling_size_MHz": 0.34, "highest_NQR_line_MHz": 0.101}, "O2": {"Vzz_1e21_V_per_m2": 2.34, "asymmetry": 0.47, "isotope": "17O", "quadrupole_coupling_size_MHz": 1.45, "highest_NQR_line_MHz": 0.417}, "O3": {"Vzz_1e21_V_per_m2": 2.43, "asymmetry": 0.45, "isotope": "17O", "quadrupole_coupling_size_MHz": 1.51, "highest_NQR_line_MHz": 0.436}, "O4": {"Vzz_1e21_V_per_m2": 0.52, "asymmetry": 0.39, "isotope": "17O", "quadrupole_coupling_size_MHz": 0.324, "highest_NQR_line_MHz": 0.094}, "O5": {"Vzz_1e21_V_per_m2": 2.35, "asymmetry": 0.47, "isotope": "17O", "quadrupole_coupling_size_MHz": 1.46, "highest_NQR_line_MHz": 0.42}, "O6": {"Vzz_1e21_V_per_m2": 2.31, "asymmetry": 0.5, "isotope": "17O", "quadrupole_coupling_size_MHz": 1.43, "highest_NQR_line_MHz": 0.412}}}, "structure": {"cell": {"a": 8.35, "b": 6.029, "c": 10.439, "beta": 90.35}, "sites": [["Cs", "2e", 0.0049, 0.25, 0.2365], ["Cs", "2e", 0.2569, 0.25, 0.5821], ["Cs", "2e", 0.731, 0.25, 0.9139], ["Lu", "2e", 0.5115, 0.25, 0.2514], ["V", "2e", 0.2819, 0.25, 0.9203], ["V", "2e", 0.7104, 0.25, 0.5865], ["O", "2e", 0.0836, 0.25, 0.9326], ["O", "2e", 0.3603, 0.25, 0.0748], ["O", "2e", 0.6692, 0.25, 0.4234], ["O", "2e", 0.9077, 0.25, 0.6084], ["O", "4f", 0.3392, 0.0133, 0.838], ["O", "4f", 0.3654, 0.5133, 0.3414]], "relaxed_in": "r²SCAN", "starting_structure": "a guess, made by putting other elements into another crystal's structure, and relaxing or resizing it with learned potentials"}, "ground_state": {"method": "r²SCAN", "program": "dft", "energy_above_hull_meV_per_atom": 0, "magnetic_order": "none"}, "notes_on_the_results": {"notes": ["By Löwdin's projections, V1's d orbitals hold 3.29 electrons, and dxy + dx²−y² − (dxz + dyz)/2 − dz² is −0.05, with z along the axis of Vzz; V2's d orbitals hold 3.29 electrons, and dxy + dx²−y² − (dxz + dyz)/2 − dz² is −0.04, with z along the axis of Vzz. These counts move charge from anions to cations, so they compare only between sites with like neighbours, and to about 0.03 electron. A positive imbalance makes Vzz more positive, but uneven p orbitals, which aren't counted, often outweigh it.", "Where the asymmetry is near 1, Vzz's sign and axis say little."]}, "run_times": {"this_property": ["r²SCAN single point with electric field gradients (28 atoms, 72 k-points): 27 s on 16 vCPUs (Intel Xeon).", "r²SCAN single point (28 atoms, 72 k-points): 34 s on 16 vCPUs (Intel Xeon).", "Together these used 16 vCPU-minutes."]}}